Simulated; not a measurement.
{"formula": "MnRh4CuIn2", "space_group": "P4/mmm", "property": "plasma frequency and Fermi velocity", "method": {"name": "r²SCAN", "program": "The DFT code and BoltzTraP2 26.3.1", "known_error": "In our tests on 28 metals, its plasma frequencies missed the measured ones by 13% in the median and were mostly too high, most of all in the magnets Fe and FeSn, at 1.7 and 2.6 times the measured."}, "notes": ["BoltzTraP2 interpolated the bands from 2533 irreducible k-points. The sums over the Fermi surface are at 300 K, without spin–orbit coupling, averaged over magnetic domains. The plasma frequency is Drude's, unscreened. All electrons are taken to have one mean free path λ, which isn't calculated. Correlations that make electrons heavier are left out.", "These are the figures of the magnetic order that is given, and can change much with that order.", "The remaining notes are on the crystal's structure and ground state.", "A non-collinear magnetic order, of which none was calculated, may be lower.", "r²SCAN can give a metal moments that are too large, or that the real one lacks, and can choose the wrong order."], "values": {"plasma_frequency_eV": 4.12, "rms_fermi_velocity_1e5_m_per_s": 4.05, "resistivity_times_mean_free_path_1e-16_ohm_m2": 12.9, "lowest_plasma_frequency_eV": 3.96, "highest_plasma_frequency_eV": 4.19, "resistivity_times_mean_free_path_along_best_axis_1e-16_ohm_m2": 12.5, "resistivity_times_mean_free_path_along_worst_axis_1e-16_ohm_m2": 13.9}, "structure": {"cell": {"a": 4.385, "c": 6.21}, "sites": [["Mn", "1a", 0, 0, 0], ["Rh", "4i", 0, 0.5, 0.2518], ["Cu", "1d", 0.5, 0.5, 0.5], ["In", "1b", 0, 0, 0.5], ["In", "1c", 0.5, 0.5, 0]], "relaxed_in": "r²SCAN", "starting_structure": "a calculated one from the Open Quantum Materials Database"}, "ground_state": {"method": "r²SCAN", "program": "dft", "energy_above_hull_meV_per_atom": 30, "magnetic_order": "antiferromagnetic"}, "notes_on_the_results": {"notes": ["The plasma frequency is 4.19 eV in the ab plane and 3.96 along c, with a root mean square of 4.12. On their own k-mesh, these sums have 0.59 states per eV and atom at the Fermi level.", "The resistivity times λ is 12.5 × 10⁻¹⁶ Ω m² in the ab plane and 13.9 along c, with a harmonic mean of 12.9."]}, "run_times": {"this_property": ["r²SCAN single point with band energies, 19 runs (16 atoms, 384 k-points, spin-polarised): from 36 s (bands at 65 k-points) to 95 s (bands at 320 k-points) on 16 vCPUs, summing to 22 min.", "BoltzTraP2, band interpolation and Boltzmann transport, 5 runs (16 atoms, 22 bands): from 8 s (152 irreducible k-points) to 59 s (2,533 irreducible k-points) on 4 vCPUs (AMD EPYC), summing to 1.9 min.", "Together these used 6.0 vCPU-hours."]}}